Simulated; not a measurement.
{"formula": "C6H6CuN2O4", "space_group": "C2/c", "property": "Bader charges", "method": {"name": "r²SCAN+rVV10, with Bader's analysis of the density", "program": "our DFT code", "known_error": "In our tests on over 100 crystals, our DFT code's and VASP's mean charges of an element differed by 0.01 e in the median, and by about 0.3 e at most, in perchlorates, where our DFT code's match a calculation with all the electrons."}, "notes": ["Sites are numbered by element in the order of the structure's list, and are given only where an element's atoms differ by 0.05 e or more.", "A Bader charge is not an oxidation state: in a salt it's usually smaller, and in an alloy it also counts how the atoms share the space.", "Our own script averages the atoms' charges, and gives any maximum of the density on a bond between two like atoms of a non-metal or metalloid to those atoms.", "The remaining notes are on the crystal's structure and ground state.", "r²SCAN binds monovalent Cu in oxides too weakly against divalent Cu and the metal, by about 0.1 eV for each Cu atom in our test against measurement. So it makes Cu₂O unstable against CuO and Cu, though the real one is stable.", "Without a U, the gap in r²SCAN+rVV10 of a compound with moments on an open d shell can be several times too narrow.", "r²SCAN+rVV10 can choose the wrong magnetic order, or give one to a crystal that really has none."], "structure": {"cell": {"a": 13.921, "b": 7.59, "c": 8.451, "beta": 124.71}, "sites": [["Cu", "4c", 0.25, 0.25, 0], ["C", "4e", 0, 0.1653, 0.25], ["C", "4e", 0, 0.8122, 0.25], ["C", "8f", 0.1024, 0.071, 0.365], ["C", "8f", 0.1649, 0.4603, 0.6595], ["O", "8f", 0.1468, 0.4981, 0.0022], ["O", "8f", 0.2162, 0.3185, 0.7489], ["N", "8f", 0.102, 0.1057, 0.8617], ["H", "4e", 0, 0.3076, 0.25], ["H", "4e", 0, 0.6698, 0.25], ["H", "8f", 0.1363, 0.4509, 0.2282], ["H", "8f", 0.1862, 0.1343, 0.4597]], "relaxed_in": "r²SCAN+rVV10", "starting_structure": "a measured one from the Crystallography Open Database"}, "values": {"mean_charges_e": {"Cu": 1.23, "C": 0.94, "O": -1.25, "N": -1.32, "H": 0.13}, "charges_of_unlike_sites_e": {"C1": 0.01, "C2": 1.17, "C3": 0.53, "C4": 1.69, "O1": -1.28, "O2": -1.22, "H1": 0.14, "H2": 0.18, "H3": 0.08, "H4": 0.15}, "mean_basin_volumes_Å3": {"Cu": 9.3, "C": 8.9, "O": 15.5, "N": 13.5, "H": 5.1}}, "ground_state": {"method": "r²SCAN+rVV10", "program": "our DFT code", "energy_above_hull_meV_per_atom": 245, "magnetic_order": "antiferromagnetic"}, "run_times": {"this_property": ["Our DFT code, r²SCAN+rVV10 single point with Bader charges (76 atoms, 60 k-points, spin-polarised): 76 s on 16 vCPUs (AMD EPYC)."]}}